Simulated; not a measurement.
{"formula": "Pr2NpO6", "space_group": "Pnnm", "property": "effective masses", "method": {"name": "r²SCAN without spin–orbit coupling or phonons, as the bare bands' conductivity masses, averaged over each edge's carriers at 300 K", "program": "Our DFT code and BoltzTraP2 26.3.1"}, "notes": ["A carrier's mass is the harmonic mean over directions.", "The distance to the next band is the least at one k-point, among the states within 0.1 eV of the edge.", "A density-of-states mass is that of one band with both spins which would hold as many carriers.", "Real 4f levels, which are left out, can lie within the gap, and then take the place of a band edge.", "The moments are held in their order, which a real crystal may have lost at 300 K. Another order, even of nearly the same energy, can halve or double a heavy mass.", "Values are capped at 50 mₑ. A heavier mass is only rough, and the interpolation's noise can make it far too light.", "In reality an actinide's 5f bands are much changed by spin–orbit coupling and by correlation, which are left out, so the figures for any edge that is made of them are only a rough guide.", "Coordinates of k are in the reciprocal axes of the conventional cell.", "The remaining notes are on the crystal's structure and ground state.", "Pr is calculated as trivalent, with its 4f electrons held in the core, so their moment and levels are left out. Its PAW file is pslibrary's, regenerated with an added f projector that was set by agreement with VASP.", "Pr's filled 4f level can really lie above the anions' bands, and narrow the gap greatly.", "A partly filled 5f shell has several states in r²SCAN, and a calculation can end in one that is up to 0.1 eV per atom above the lowest, with another gap and another ranking of the magnetic orders.", "The ground state's moments on neptunium are the spins alone, without the orbital moments that spin–orbit coupling brings. The real moments on neptunium, and their order, may be quite different, or they may vanish.", "r²SCAN puts the filled 5f levels of neptunium too high and the empty ones too low, so the real gap may be much wider than r²SCAN's, as it was by 1.5 to 2 eV in our tests of three dioxides.", "With spin–orbit coupling a gap in r²SCAN is usually too narrow, so it needn't be nearer the real one than the gap without.", "The ground state's values with spin–orbit coupling are our DFT code's without it, plus the changes that VASP finds in r²SCAN, since our DFT code can't add it with our PAW files that hold 4f electrons in the core.", "r²SCAN can choose the wrong magnetic order, or give one to a crystal that really has none."], "caution": "Some of these results are doubtful; see the notes after them.", "values": {"electron_mass_mₑ": 8.4, "electron_masses_by_direction_mₑ": {"along b": 4.1, "along c": 14, "along a": 25}, "electron_density_of_states_mass_mₑ": 7.2, "effective_density_of_conduction_states_at_300_K_per_cm3": 4.8e+20, "conduction_bottom_at": "Γ", "distance_to_the_next_conduction_band_of_its_spin_eV": 0.0, "distance_to_the_conduction_bottom_of_the_other_spin_eV": 0.06, "hole_mass_mₑ": "over 50", "hole_masses_by_direction_mₑ": {"along a": 32, "along c": "over 50", "along b": "over 50"}, "hole_density_of_states_mass_mₑ": 21, "effective_density_of_valence_states_at_300_K_per_cm3": 2.3e+21, "valence_top_at": "Γ", "distance_to_the_next_valence_band_of_its_spin_eV": 0.0, "distance_to_the_valence_top_of_the_other_spin_eV": 0.73}, "structure": {"cell": {"a": 5.859, "b": 5.909, "c": 9.484}, "sites": [["Pr", "4e", 0, 0, 0.2099], ["Np", "2c", 0, 0.5, 0], ["O", "4g", 0.1642, 0.2044, 0], ["O", "8h", 0.1984, 0.6505, 0.1589]], "relaxed_in": "r²SCAN", "starting_structure": "a calculated one from the Alexandria database"}, "ground_state": {"method": "r²SCAN", "program": "our DFT code", "energy_above_hull_meV_per_atom": 15, "magnetic_order_without_4f_moments": "ferromagnetic", "kind_of_order_is_decided_in_this_method": false}, "notes_on_the_results": {"notes": ["Holes, whose edge lies at Γ: 32.3 mₑ along a, 760 along c and 820 along b, with a harmonic mean of 90. Their density-of-states mass, that of one band with both spins which would hold as many carriers as all their valleys do, is 20.5 mₑ. At the edge's own wavevector, the next band of its spin lies 0.01 eV lower. Among the states within 0.1 eV of the edge, that vertical distance falls to zero. The other spin's edge lies about 0.73 eV lower.", "HSE06 puts the valence top at zone-boundary point k = (0, 0.5, 0), so the holes' masses may differ from these.", "The gap of these bands, 2.06 eV, is well under HSE06's, 4.08, so their edges may be other states than the real ones, or have other shapes.", "The remaining notes are on the crystal's structure and ground state.", "The magnetic order is undecided, since the lowest states are too close to rank with confidence.", "The ground state's band edges weren't searched for again with spin–orbit coupling, so its gap with that may be too wide."], "on_the_method": {"known_error": "We have no test on magnets or on bands as narrow as its electrons' and holes', whose masses depend strongly on the functional, and whose real carriers often hop as small polarons."}}, "run_times": {"this_property": ["Our DFT code, r²SCAN single point with band energies, 6 runs (18 atoms, 144 k-points, spin-polarised): from 26 s (bands at 1 k-point) to 2.5 min (bands at 320 k-points) on 16 vCPUs, summing to 6.7 min.", "BoltzTraP2, band interpolation and Boltzmann transport (18 atoms, 18 bands, 182 irreducible k-points): 8 s on 4 vCPUs (AMD EPYC).", "Together these used 1.8 vCPU-hours."]}}